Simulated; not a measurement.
{"formula": "Ag2SiTeS4", "space_group": "P1", "property": "surface energy and band edges", "of": {"face": "(1 1 -2)", "terminations": ["S, with AgS at 0.47 Å beneath it as cut", "S, with Te at 1.24 Å beneath it as cut"]}, "method": {"name": "r²SCAN+rVV10 on a slab", "program": "dft"}, "notes": ["The cut isn't flat, but goes round some atoms.", "The cut breaks 8.6 Ag–S (2.43 to 2.93 Å), 3.4 Ag–Te (2.87 to 3.23 Å) and 1.7 Te–S (2.62 Å) bonds per nm², for the two new faces together.", "The slab's two sides differ, so its energy and stress are their means, and any pair of numbers is in the order of the terminations.", "The slab is bare and stoichiometric. A learned potential (PET-OMat) chose its cut.", "The values leave out spin–orbit coupling.", "The remaining notes are on the crystal's structure and ground state.", "r²SCAN+rVV10 puts Cu's and Ag's filled d levels too high, so such a compound's gap is typically 0.6 to 1.1 eV too narrow, and can close."], "caution": "Some of these results are doubtful; see the notes after them.", "values": {"mean_surface_energy_J_per_m2": null, "ionisation_energy_eV": null, "electron_affinity_eV": null}, "structure": {"cell": {"a": 5.889, "b": 6.099, "c": 6.339, "alpha": 107.43, "beta": 114.64, "gamma": 106.56}, "sites": [["Ag", "1a", 0, 0, 0], ["Ag", "1a", -0.0415, 0.314, 0.5721], ["Si", "1a", 0.3673, 0.8743, 0.6655], ["Te", "1a", 0.6121, 0.4493, 0.2135], ["S", "1a", 0.0026, -0.1126, 0.3839], ["S", "1a", 0.3082, 0.8227, 0.9568], ["S", "1a", 0.4356, 0.5498, 0.5313], ["S", "1a", 0.7343, 0.2305, 0.8412]], "relaxed_in": "r²SCAN+rVV10", "starting_structure": "a calculated one from the Alexandria database", "slab": {"atoms": 48, "thickness_A": 17.9, "surface_cell": {"a": 6.11, "b": 9.61, "gamma": 96.4}}}, "ground_state": {"method": "r²SCAN+rVV10", "program": "dft", "energy_above_hull_meV_per_atom": 59, "magnetic_order": "none"}, "notes_on_the_results": {"notes": ["As cut, the slab has an electric field inside, from a polar cut or from charge that passes between its sides, and it wasn't relaxed. Another termination of this face needn't have one. Such a field tilts a slab's levels, and makes its energy depend on its thickness. So its figures are unreliable, and none is given as a value.", "The remaining notes are on the crystal's structure and ground state.", "The crystal's relaxation moved far from the starting structure."], "on_the_method": {"known_error": "None applies, since it gives no value."}}, "run_times": {"this_property": ["The learned potential PET-OMat, first guess at the structure, which DFT may not use (8 atoms): 9 s on 4 vCPUs (AMD EPYC).", "The learned potential PET-OMat, screening and relaxations of candidate slabs, 5 runs (at most 128 atoms): from 56 s (1 face) to 3.7 min (13 faces) on 16 vCPUs, summing to 8.2 min.", "r²SCAN+rVV10 single point, 23 runs: from 10 s (16 atoms, 40 k-points) to 7.4 min (64 atoms, 45 k-points, cell with vacuum) on 16 vCPUs, summing to 34 min.", "r²SCAN+rVV10 single point, 5 runs (8 atoms): from 14 s (80 k-points) to 31 s (108 k-points) on 4 vCPUs (Intel Xeon), summing to 2.0 min.", "r²SCAN+rVV10 relaxation in a fixed cell (48 atoms, 6 k-points, cell with vacuum, 14 steps): 2.1 min on 16 vCPUs (Intel Xeon).", "r²SCAN+rVV10 single point with band energies, 2 runs (8 atoms, bands at 1 k-point): 13 s (4×4×4 k-mesh) and 16 s (100 k-points) on 4 vCPUs (Intel Xeon).", "HSE06 single point with band energies (8 atoms, 100 k-points, bands at 7 k-points): 22 s on 16 vCPUs (AMD EPYC).", "Together these used 12 vCPU-hours.", "These runs were for 9 cuts of its faces together."]}}